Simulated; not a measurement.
{"formula": "Sb2P5O16", "space_group": "Pc", "property": "pair of antisites", "of": {"defect": "O and P on each other's sites", "charge": 0}, "method": {"name": "r²SCAN supercell, relaxed in a fixed cell", "program": "dft", "known_error": "It wasn't checked against measurement; in our tests larger cells changed it by up to 0.52 eV, and may change it by more where the two atoms aren't neighbours or leave their sites."}, "notes": ["Only the neutral defect was calculated, though in a crystal with a gap a charged one may cost less.", "An element's sites are numbered in the order in which the structure lists them.", "The values leave out spin–orbit coupling.", "The remaining notes are on the crystal's structure and ground state.", "r²SCAN can choose the wrong magnetic order, or give one to a crystal that really has none."], "caution": "Some of these results are doubtful; see the notes after them.", "values": {"energy_to_exchange_two_nearby_atoms_eV": null}, "structure": {"cell": {"a": 7.311, "b": 10.575, "c": 10.509, "beta": 111.26}, "sites": [["Sb", "2a", 0, 0.1222, 0], ["Sb", "2a", 0.4669, 0.3652, 0.3994], ["P", "2a", 0.1912, 0.102, 0.3428], ["P", "2a", 0.3269, 0.3908, 0.0564], ["P", "2a", 0.5838, 0.0455, 0.3632], ["P", "2a", 0.6064, 0.1911, 0.7445], ["P", "2a", 0.6705, 0.3302, 0.99], ["O", "2a", 0.0754, 0.0586, 0.4285], ["O", "2a", 0.1043, 0.0502, 0.1966], ["O", "2a", 0.1806, 0.2867, 0.9921], ["O", "2a", 0.2208, 0.2438, 0.3459], ["O", "2a", 0.2987, 0.502, 0.9588], ["O", "2a", 0.3386, 0.4313, 0.198], ["O", "2a", 0.4003, 0.0312, 0.41], ["O", "2a", 0.5308, 0.0488, 0.7351], ["O", "2a", 0.5096, 0.2545, 0.6133], ["O", "2a", 0.542, 0.3317, 0.0815], ["O", "2a", 0.5373, 0.2468, 0.8615], ["O", "2a", 0.5958, 0.1752, 0.3156], ["O", "2a", 0.7026, 0.4571, 0.9437], ["O", "2a", 0.7531, 0.0115, 0.9798], ["O", "2a", 0.8302, 0.188, 0.8021], ["O", "2a", 0.8505, 0.2524, 0.0705]], "relaxed_in": "r²SCAN", "starting_structure": "a calculated one from the Materials Project"}, "ground_state": {"method": "r²SCAN", "program": "dft", "energy_above_hull_meV_per_atom": 54, "magnetic_order": "ferromagnetic", "kind_of_order_is_decided_in_this_method": false}, "notes_on_the_results": {"notes": ["Those differ slightly, which adds to the error of any difference between the runs, and can by itself fail a check.", "Its energy isn't settled. Of the 54 atoms over 5.0 Å away, it moves 3 by more than the 0.5 Å that is allowed. The largest such move is O's 0.78 Å, so the supercell may be too small for it, or the crystal unstable. The crystal itself has a lower form, into which the defect lets it relax. With both atoms back on their own sites, the supercell of 92 atoms relaxes to 23 meV per atom under the crystal, or 2.13 eV in all. There O has moved furthest, by 0.80 Å, and to within 0.1 Å the space group is P1. A pair that lies 2.49 eV above the cheapest fails a check. Of the 39 atoms over 5.0 Å away, it moves 6 by more than the 0.5 Å that is allowed. The largest such move is O's 0.96 Å, so the supercell may be too small for it, or the crystal unstable. The crystal itself has a lower form, into which the defect lets it relax. With both atoms back on their own sites, the supercell of 92 atoms relaxes to 23 meV per atom under the crystal, or 2.13 eV in all. There O has moved furthest, by 0.81 Å, and to within 0.1 Å the space group is P1. In a supercell of 92 atoms that repeats every 10.5 Å, the calculation gave 8.15 eV for the exchange of O15–P4 (1.53 Å). The swap is set against the supercell relaxed without it, which lies 2.13 eV under the undistorted crystal. The cell's net moment changed by −2.00 μB. A lone swap's energy in this crystal may be very different, so nothing here counts as a value. A learned potential (PET-OMat) finds the crystal itself ready to distort, as DFT does, so DFT started from the undistorted crystal. Other minima weren't looked for, and one may be lower. O13–P5 (1.48 Å), O12–P3 (1.47 Å), O4–P1 (1.51 Å), O6–P2 (1.52 Å), O11–P5 (1.61 Å), O9–P4 (1.46 Å), O7–P3 (1.60 Å), O10–P5 (1.57 Å), O8–P4 (1.59 Å), O2–P1 (1.53 Å), O7–P1 (1.62 Å), O3–P2 (1.51 Å), O1–P1 (1.51 Å), O16–P5 (1.52 Å), O5–P2 (1.52 Å), O14–P3 (1.52 Å), O10–P2 (1.62 Å), O9–P2 (3.95 Å), O11–P4 (1.60 Å), O9–P1 (3.36 Å) and O9–P3 (3.62 Å) don't count, since on relaxing one of the two atoms goes back to its own site, or to another site of its element, or a like atom takes the site that it left. But the exchange of O13–P5 (1.48 Å) then leaves another defect, with an atom of O 1.5 Å from the nearest O site. That takes only about 1.3 eV, on the relaxation's k-points and with no further check, so the crystal may disorder more easily than its swap suggests.", "The remaining notes are on the crystal's structure and ground state.", "The magnetic order is undecided, since the lowest states are too close to rank with confidence.", "The gap depends on the order: in r²SCAN and on the same k-points, another state, with opposed spins and no net moment, has a gap that is 0.15 eV wider.", "Where a spin is spread over several atoms, as here, the gap in r²SCAN was typically about half of HSE06's in our tests.", "By the formula's charges, its Sb has a partly filled s shell, so in the real crystal those ions may split into two valences, and have no moments. In our tests the lowest forms of BaBiO₃, SrBiO₃ and BiO₂ had two Bi sites and no moments."]}, "run_times": {"this_property": ["The learned potential PET-OMat, relaxations of a supercell with an antisite pair, 2 runs (92 atoms): 9.7 min (39 defect positions) and 23 min (106 defect positions) on 16 vCPUs (AMD EPYC).", "r²SCAN relaxation in a fixed cell, 149 runs (92 atoms, 12 k-points, spin-polarised): from 2.5 min (8 steps) to 22 min (38 steps) on 16 vCPUs, summing to 30 h.", "r²SCAN relaxation in a fixed cell, unconverged (92 atoms, 12 k-points, spin-polarised, 60 steps): 3.7 h on 16 vCPUs (AMD EPYC).", "r²SCAN relaxation in a fixed cell, 2 runs (92 atoms, 12 k-points, spin-polarised): 1.8 h (34 steps) and 3.5 h (55 steps) on 16 vCPUs (AMD EPYC).", "r²SCAN single point, 13 runs: from 41 s (46 atoms, 24 k-points, spin-polarised) to 2.7 min (92 atoms, 24 k-points, spin-polarised) on 16 vCPUs, summing to 22 min.", "r²SCAN relaxation in a fixed cell, unconverged, 4 runs (92 atoms, 12 k-points, spin-polarised): from 17 min (60 steps) to 25 min (61 steps) on 16 vCPUs, summing to 89 min.", "Together these used 658 vCPU-hours.", "Its runs, timed or not, include those on the perfect crystal."]}}